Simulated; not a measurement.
{"formula": "Hf4TiC5", "space_group": "I4/m", "property": "electric field gradients and quadrupole couplings", "method": {"name": "r²SCAN", "program": "dft", "known_error": "In our tests on 74 crystals, 83 quadrupole couplings of various elements lay typically 10% from the measured ones, and within 25% four times in five, though small ones can be far off."}, "notes": ["The gradients are for atoms at rest. Vzz is the tensor's principal value of largest size. A coupling is the size of eQVzz/h, for the isotope's tabulated quadrupole moment Q (Stone, IAEA, INDC(NDS)-0833, 2021). A site's number counts its element's sites in the structure's order.", "Spin–orbit coupling is left out, which can move the gradients at and beside Hf. In our tests it moved some heavy elements' by next to nothing, and Bi's in Bi₂Se₃ by over half."], "caution": "Some of these results are doubtful; see the notes after them.", "structure": {"cell": {"a": 7.248, "c": 4.592}, "sites": [["Hf", "8h", 0.2013, 0.3999, 0], ["Ti", "2a", 0, 0, 0], ["C", "2b", 0, 0, 0.5], ["C", "8h", 0.0987, 0.7049, 0]], "relaxed_in": "r²SCAN", "starting_structure": "a calculated one from the Alexandria database"}, "values": {"sites": {"Hf": {"Vzz_1e21_V_per_m2": 2.12, "asymmetry": 0.05, "isotope": "177Hf", "quadrupole_coupling_size_MHz": 173, "highest_NQR_line_MHz": 37.0}, "Ti": {"Vzz_1e21_V_per_m2": 1.34, "asymmetry": 0.0, "Vzz_axis": "along c (towards a neighbouring C)", "isotope": "49Ti", "quadrupole_coupling_size_MHz": 8.0, "highest_NQR_line_MHz": 1.71}, "C1": {"Vzz_1e21_V_per_m2": 0.91, "asymmetry": 0.0}, "C2": {"Vzz_1e21_V_per_m2": 0.41, "asymmetry": 0.1}}}, "ground_state": {"method": "r²SCAN", "program": "dft", "energy_above_hull_meV_per_atom": 34, "magnetic_order": "none"}, "notes_on_the_results": {"notes": ["At Hf, C1 and C2, a coarser mesh of k-points may change the gradient by up to a quarter, or by 0.04 × 10²¹ V/m² where it is small."]}, "run_times": {"this_property": ["r²SCAN single point with electric field gradients, 2 runs (10 atoms): 14 s (2,048 k-points) and 20 s (4,000 k-points) on 16 vCPUs (AMD EPYC)."]}}